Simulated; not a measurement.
{"formula": "Ti3NiPd3", "space_group": "C2/m", "property": "magnetic ground state among collinear orders", "method": {"name": "r²SCAN", "program": "dft", "known_error": "On metals with no moment on V to Ni or in an f shell in our tests, it told rightly whether a magnet has a net moment or is an antiferromagnet in 4 of 7, gave moments to 7 of 18 that have no magnetic order, and made weak magnets' moments several times too large. Its competing phases and elements may have used any of our builds. Put on one zero, their energies agreed within 0.13 meV per atom in nine of ten, but about one magnetic run in fifty ended in another state."}, "notes": ["The moments are spins alone, and a site's is that within a sphere whose radius is about 0.4 of its atom's shortest bond.", "A label such as Ti1 counts that element's sites, in the structure's order."], "caution": "Some of these results are doubtful; see the notes after them.", "values": {"magnetic_order": "ferromagnetic", "kind_of_order_is_decided_in_this_method": false, "net_moment_μB_per_formula_unit": 0.5, "magnetisation_T": 0.056, "site_moments_μB": {"Ti1": 0.27}, "spin_polarisation_at_fermi_level_percent": -4, "list_of_orders": [{"order": "parallel spins", "energy_meV_per_magnetic_atom": 0}, {"order": "spins opposed in none of the Ti1–Ti1 pairs at 3.96 Å, none at 4.20 Å and all at 7.73 Å", "energy_meV_per_magnetic_atom": 1.6}, {"order": "spins opposed in all of the Ti1–Ti1 pairs at 3.96 Å, half at 4.20 Å and none at 7.73 Å", "energy_meV_per_magnetic_atom": 2.0}, {"order": "spins opposed in all of the Ti1–Ti1 pairs at 3.96 Å, half at 4.20 Å and all at 7.73 Å", "energy_meV_per_magnetic_atom": 2.7}]}, "structure": {"cell": {"a": 6.159, "b": 7.981, "c": 8.563, "beta": 92.62}, "sites": [["Ti", "4i", 0.1865, 0, 0.437], ["Ti", "8j", 0.1808, 0.1876, 0.766], ["Ni", "4i", 0.4894, 0, 0.7378], ["Pd", "4g", 0, 0.3253, 0], ["Pd", "4h", 0, 0.2944, 0.5], ["Pd", "4i", 0.1405, 0, 0.1246]], "relaxed_in": "r²SCAN", "starting_structure": "a calculated one from the Alexandria database"}, "ground_state": {"method": "r²SCAN", "program": "dft", "energy_above_hull_meV_per_atom": 91}, "notes_on_the_results": {"notes": ["By their coarse meshes of k-points, the list's energies can be several meV off.", "The polarisation is averaged over about 0.1 eV, and is negative since it favours the minority spin.", "The magnetic order is undecided, since the lowest states are too close to rank with confidence. One of them has opposed spins and no net moment, and the values are for another. DFT often gives a metal weak moments that the real one lacks, so this one's may not be real.", "This is the lowest state found from 13 collinear starts. The list's distances and energies, per magnetic atom, are from rougher runs with fewer k-points, on the structure relaxed from parallel spins. With the full k-points, and relaxed only where that promised a gain, the best other state lies 1.3 meV per magnetic atom higher. The list leaves out further states, from +3.9 up. The atoms that count as magnetic here are 1/3 of the Ti."]}}